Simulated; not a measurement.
{"formula": "BaIr2B2", "space_group": "Fddd", "property": "orbital make-up of the electronic states", "method": {"name": "r²SCAN, with Löwdin's projections of the states", "program": "our DFT code", "known_error": "In our tests on 61 crystals, our DFT code and VASP agreed within 0.05 eV on a centre and 1 point on a share nine times in ten, but another choice of orbitals often changes a share by 10 to 60% of itself, and typically moves a centre by 0.1 eV, or by 0.3 for an early metal's d and 0.7 for a metal's p."}, "notes": ["Our DFT code projects the states on free atoms' orbitals, made orthogonal by Löwdin's method, and our own script averages over energy, so counts and shares are approximate.", "A shell's centre is the mean energy of the middle 80% of its filled states, over all its element's atoms, and its marks are the means around their 10% and 90% points. Its count includes its share of the bonds, so a formally empty shell has one too.", "Energies are from the Fermi level, and states are counted down to −12 eV, or −17 for Ba 5p and B 2p. A shell may have gaps between its marks, so its centre is a mean and needn't be a level. Weight in a distant band can pull a mark far out, and the centre too.", "Densities of states are of both spins, and are converged to about 5%, except beside narrow peaks and in dips. Those at the Fermi level are averaged over about 0.1 eV, so beside a steep edge they take in its tail.", "The rest of the states lies in shells that aren't named, such as most elements' outer s, or in no orbital, as between the atoms. Most metals' empty p shells aren't projected on, so their neighbours' counts and shares take in part of that weight.", "The empty d shell of Ba is projected on for the shares, and not for the counts.", "The d shell of Ba is wide enough to take in part of the neighbours' states, so its weight at the Fermi level can be too high.", "These states are calculated without spin–orbit coupling, which would split Ba 5p and Ir 5d."], "values": {"filled_shells": {"Ba 5p": {"electrons_per_atom": 5.9, "centre_eV": -13.15, "lower_mark_eV": -13.6, "upper_mark_eV": -10.5}, "Ir 5d": {"electrons_per_atom": 7.9, "centre_eV": -3.55, "lower_mark_eV": -6.6, "upper_mark_eV": -1.7}, "B 2p": {"electrons_per_atom": 2.6, "centre_eV": -4.02, "lower_mark_eV": -7.3, "upper_mark_eV": -1.1}}, "states_at_the_fermi_level_per_eV_per_atom": 0.22, "mean_states_per_eV_per_atom_in_ranges_from_the_fermi_level": {"−1.5 to 0 eV": 0.28, "−0.3 to 0 eV": 0.24, "0 to 0.3 eV": 0.16, "0 to 1.5 eV": 0.33}, "shares_at_the_fermi_level_percent": {"Ir 5d": 36, "B 2p": 32, "Ba 5d": 19, "the rest": 13}, "states_at_the_fermi_level_per_eV_per_atom_of_its_element": {"Ba 5d": 0.21, "Ir 5d": 0.2, "B 2p": 0.18}}, "structure": {"origin_choice": 2, "cell": {"a": 6.222, "b": 9.56, "c": 10.828}, "sites": [["Ba", "8a", 0.125, 0.125, 0.125], ["Ir", "16g", 0.125, 0.125, 0.493], ["B", "16f", 0.125, 0.456, 0.125]], "relaxed_in": "r²SCAN", "starting_structure": "a calculated one from the Open Quantum Materials Database"}, "ground_state": {"method": "r²SCAN", "program": "our DFT code", "energy_above_hull_meV_per_atom": 0, "magnetic_order": "none"}, "notes_on_the_results": {"notes": ["Within 1.5 eV of the Fermi level the density of states, per eV and atom and averaged over about 0.1 eV, is highest (0.79) at +1.45 eV. Within 1.5 eV of the Fermi level it is lowest (0.14) at +0.15 eV."]}, "run_times": {"this_property": ["Our DFT code, r²SCAN single point with density of states, 2 runs (10 atoms, 8×8×8 k-mesh, 14×14×14 k-mesh for the density of states): 18 to 27 s each on 16 vCPUs (AMD EPYC).", "Of these, the runs added for the analysis of the shells (methods run: r²SCAN) used 4.8 vCPU-minutes.", "Of these, the runs added for the analysis of the Fermi level (methods run: r²SCAN) used 7.2 vCPU-minutes.", "A calculation may also rest on runs that weren't added for it."]}}